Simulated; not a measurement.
{"formula": "Fr2InGaI6", "space_group": "Fm-3m", "property": "refractive index and optical absorption", "method": {"name": "r²SCAN+rVV10 by independent particles, moved to HSE06's gap, without excitons, local fields, phonons or spin–orbit coupling", "program": "dft", "known_error": "In our tests on 54 crystals with direct gaps over 1.2 eV, it missed the refractive index measured below the gap by 3% on average, while Abbe numbers were about a quarter too high, and absorption near the edge was often only half the measured."}, "notes": ["The onsets share the error of HSE06's gap. In our tests on 31 oxides and halides of Zn, Cd, Ga, In, Ge, Sn or Sb, HSE06's gap was nearly always narrower than the measured one, by 0.55 eV on average.", "Coordinates of k are in the reciprocal axes of the conventional cell.", "The remaining notes are on the crystal's structure and ground state.", "Nearly all the compounds of Fr from which the hull is built are copies of like elements' compounds, so a missing competing phase is likelier than usual."], "caution": "Some of these results are doubtful; see the notes after them.", "values": {"refractive_index_at_long_wavelengths": 2.74, "electronic_permittivity": 7.5, "refractive_index_at_589_nm": 1.87, "abbe_number": null, "onset_of_direct_absorption_at_1_per_μm_eV": 1.32, "onset_above_band_gap_eV": 0.87, "onset_of_direct_absorption_at_10_per_μm_eV": 1.32, "direct_absorption_at_589_nm_per_μm": 9.8, "efficiency_of_an_ideal_solar_cell_0.5_μm_thick_by_direct_absorption_percent": 5.8}, "structure": {"cell": {"a": 11.958}, "sites": [["Fr", "8c", 0.25, 0.25, 0.25], ["In", "4a", 0, 0, 0], ["Ga", "4b", 0.5, 0.5, 0.5], ["I", "24e", 0.2454, 0, 0]], "relaxed_in": "r²SCAN+rVV10", "starting_structure": "a guess, made by putting other elements into another crystal's structure, with its cell estimated from like compounds, by learned potentials and a fit to DFT's volumes"}, "ground_state": {"method": "r²SCAN+rVV10", "program": "dft", "energy_above_hull_meV_per_atom": 42, "magnetic_order": "none"}, "notes_on_the_results": {"notes": ["Every transition is moved up by 0.29 eV, which makes the least direct gap 1.32 eV, as in HSE06. The band gap in HSE06 is 0.44 eV, and without phonons nothing is absorbed between the two.", "The transition across r²SCAN+rVV10's least direct gap, at a point near k = (0.72, 0.47, 0.32), is allowed: its Kane energy 2|p|²/m is 2.48 eV, as a mean over polarisations.", "Up to 8 eV, the mean ε₂, smoothed by 0.1 eV, has peaks of 16 at 1.4 eV, 5.6 at 3.7 eV, 3.7 at 5.1 eV and 6.7 at 7.2 eV.", "Light of 589 nm lies above the direct gap, so the index there is the real part of a complex one, which we haven't tested and which can change fast with the wavelength. The index rises by 0.4761 from 656 to 486 nm, for an Abbe number of 1.8, which doesn't count, since the crystal absorbs at or near those wavelengths.", "Sunlight (AM1.5G) offers 66.8 mA/cm² above the band gap of 0.44 eV, of which a film 500 nm thick on a mirror, with no reflection at its front, absorbs 35.5 by direct transitions. With only the radiative loss of a perfect absorber with that gap, a film's efficiency would be 5.8%. With so indirect a gap a real film also absorbs with a phonon's help, as silicon does, and could be far more efficient.", "Spin–orbit coupling, which is left out, narrows the least direct gap by 0.05 eV, and may move the onsets by as much.", "The remaining notes are on the crystal's structure and ground state.", "In r²SCAN+rVV10, a gap as narrow as this crystal's is often half the real one, or less."]}, "run_times": {"this_property": ["HSE06 single point with band energies (10 atoms, 3×3×3 k-mesh, bands at 5 k-points): 20 s on 32 vCPUs (Intel Xeon).", "r²SCAN+rVV10 single point with independent-particle optics, 2 runs (10 atoms, 5×5×5 k-mesh): 52 s (1 k-point for the optics, 19 empty bands) and 20 min (71 empty bands, k·p interpolation between the k-points) on 4 vCPUs (Intel Xeon).", "Together these used 93 vCPU-minutes."]}}